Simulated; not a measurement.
{"formula": "LiIn2AsSe2", "space_group": "I-4m2", "property": "electric field gradients and quadrupole couplings", "method": {"name": "r²SCAN+rVV10", "program": "dft", "known_error": "In our tests on 74 crystals, 83 quadrupole couplings of various elements lay typically 10% from the measured ones, and within 25% four times in five, though small ones can be far off."}, "notes": ["The gradients are for atoms at rest. Vzz is the tensor's principal value of largest size. A coupling is the size of eQVzz/h, for the isotope's tabulated quadrupole moment Q (Stone, IAEA, INDC(NDS)-0833, 2021).", "Spin–orbit coupling is left out, which can move the gradients at and beside In. In our tests it moved some heavy elements' by next to nothing, and Bi's in Bi₂Se₃ by over half."], "caution": "Some of these results are doubtful; see the notes after them.", "structure": {"cell": {"a": 4.221, "c": 17.874}, "sites": [["Li", "2a", 0, 0, 0], ["In", "4e", 0, 0, 0.3361], ["As", "2c", 0, 0.5, 0.25], ["Se", "4f", 0, 0.5, 0.5775]], "relaxed_in": "r²SCAN+rVV10", "starting_structure": "a calculated one, made by putting other elements into a structure from the Materials Project or the Crystallography Open Database and relaxing it with the learned potential PET-OMat"}, "values": {"sites": {"Li": {"Vzz_1e21_V_per_m2": -0.021, "asymmetry": 0.0, "isotope": "7Li", "quadrupole_coupling_size_MHz": 0.02, "highest_NQR_line_MHz": 0.01}, "In": {"Vzz_1e21_V_per_m2": -3.23, "asymmetry": 0.92, "isotope": "115In", "quadrupole_coupling_size_MHz": 60.3, "highest_NQR_line_MHz": 9.32}, "As": {"Vzz_1e21_V_per_m2": 1.03, "asymmetry": 0.0, "Vzz_axis": "along c", "isotope": "75As", "quadrupole_coupling_size_MHz": 7.76, "highest_NQR_line_MHz": 3.88}, "Se": {"Vzz_1e21_V_per_m2": -24.6, "asymmetry": 0.72}}}, "ground_state": {"method": "r²SCAN+rVV10", "program": "dft", "energy_above_hull_meV_per_atom": 8, "magnetic_order": "none"}, "notes_on_the_results": {"notes": ["By Löwdin's projections, As's p orbital along the axis of Vzz holds 1.25 electrons, and the two across it 1.27 each on average. These counts move charge from anions to cations, so they compare only between sites with like neighbours, and to about 0.03 electron. In our tests an imbalance of under 0.2 electron followed the gradient poorly.", "Where the asymmetry is near 1, Vzz's sign and axis say little.", "The remaining notes are on the crystal's structure and ground state.", "At its size, the gap in r²SCAN+rVV10 is typically 20 to 40% too narrow, by our tests, and can be under half the real one."]}, "run_times": {"this_property": ["r²SCAN+rVV10 single point with electric field gradients (6 atoms, 243 k-points): 12 s on 4 vCPUs (Intel Xeon).", "r²SCAN+rVV10 single point (6 atoms, 243 k-points): 10 s on 4 vCPUs (AMD EPYC).", "Together these used 88 vCPU-seconds."]}}